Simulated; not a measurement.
{"formula": "Nb7Fe3B8", "space_group": "P6/mmm", "property": "orbital make-up of the electronic states", "method": {"name": "r²SCAN, with Löwdin's projections of the states", "program": "our DFT code", "known_error": "In our tests on 61 crystals, our DFT code and VASP agreed within 0.05 eV on a centre and 1 point on a share nine times in ten, but another choice of orbitals often changes a share by 10 to 60% of itself, and typically moves a centre by 0.1 eV, or by 0.3 for an early metal's d and 0.7 for a metal's p."}, "notes": ["Our DFT code projects the states on free atoms' orbitals, made orthogonal by Löwdin's method, and our own script averages over energy, so counts and shares are approximate.", "A shell's centre is the mean energy of the middle 80% of its filled states, over all its element's atoms, and its marks are the means around their 10% and 90% points. Its count includes its share of the bonds, so a formally empty shell has one too.", "Energies are from the Fermi level, and states are counted down to −12 eV, or −17 for Nb 4d and B 2p. A shell may have gaps between its marks, so its centre is a mean and needn't be a level. Weight in a distant band can pull a mark far out, and the centre too.", "Densities of states are of both spins, and are converged to about 5%, except beside narrow peaks and in dips. Those at the Fermi level are averaged over about 0.1 eV, so beside a steep edge they take in its tail.", "The rest of the states lies in shells that aren't named, such as most elements' outer s, or in no orbital, as between the atoms. Most metals' empty p shells aren't projected on, so their neighbours' counts and shares take in part of that weight.", "The remaining notes are on the crystal's structure and ground state.", "r²SCAN puts the magnetic metals Cr, Fe and Co too low in energy beside many of their compounds, so one that has been made can seem unstable, most of all where that element is among its competing phases.", "r²SCAN can give a metal moments that are too large, or that the real one lacks, and can choose the wrong order."], "caution": "The crystal's structure or ground state is in some doubt; see the notes after the results.", "structure": {"cell": {"a": 8.36, "c": 3.282}, "sites": [["Nb", "1a", 0, 0, 0], ["Nb", "6l", 0.2119, 0.4238, 0], ["Fe", "3g", 0.5, 0, 0.5], ["B", "2d", "1/3", "2/3", 0.5], ["B", "6k", 0.2173, 0, 0.5]], "relaxed_in": "r²SCAN", "starting_structure": "a calculated one from the Open Quantum Materials Database"}, "values": {"filled_shells": {"Nb 4d": {"electrons_per_atom": 4.2, "centre_eV": -3.3, "lower_mark_eV": -7.3, "upper_mark_eV": -0.9}, "Fe 3d": {"electrons_per_atom": 6.6, "centre_eV": -2.6, "lower_mark_eV": -4.5, "upper_mark_eV": -0.9}, "B 2p": {"electrons_per_atom": 2.5, "centre_eV": -4.26, "lower_mark_eV": -8.1, "upper_mark_eV": -1.8}}, "states_at_the_fermi_level_per_eV_per_atom": 0.26, "mean_states_per_eV_per_atom_in_ranges_from_the_fermi_level": {"−1.5 to 0 eV": 0.44, "−0.3 to 0 eV": 0.22, "0 to 0.3 eV": 0.33, "0 to 1.5 eV": 0.41}, "shares_at_the_fermi_level_percent": {"Nb 4d": 56, "Fe 3d": 27, "B 2p": 13, "the rest": 4}, "states_at_the_fermi_level_per_eV_per_atom_of_its_element": {"Nb 4d": 0.38, "Fe 3d": 0.43, "B 2p": 0.078}}, "ground_state": {"method": "r²SCAN", "program": "our DFT code", "energy_above_hull_meV_per_atom": 6, "magnetic_order": "ferrimagnetic"}, "notes_on_the_results": {"notes": ["Within 1.5 eV of the Fermi level the density of states, per eV and atom and averaged over about 0.1 eV, is highest (0.67) at the lower end of that range. Within 1.5 eV of the Fermi level it is lowest (0.21) at −0.15 eV.", "The remaining notes are on the crystal's structure and ground state.", "A non-collinear magnetic order, of which none was calculated, is likely to be lower."]}, "run_times": {"this_property": ["Our DFT code, r²SCAN single point with density of states (18 atoms, 275 k-points, 1,620-point k-mesh for the density of states, spin-polarised): 74 s on 16 vCPUs (AMD EPYC)."]}}